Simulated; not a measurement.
{"formula": "Ca3Ni4Ga4", "space_group": "I-43m", "property": "orbital make-up of the electronic states", "method": {"name": "r²SCAN, with Löwdin's projections of the states", "program": "our DFT code", "known_error": "In our tests on 61 crystals, our DFT code and VASP agreed within 0.05 eV on a centre and 1 point on a share nine times in ten, but another choice of orbitals often changes a share by 10 to 60% of itself, and typically moves a centre by 0.1 eV, or by 0.3 for an early metal's d and 0.7 for a metal's p."}, "notes": ["Our DFT code projects the states on free atoms' orbitals, made orthogonal by Löwdin's method, and our own script averages over energy, so counts and shares are approximate.", "A shell's centre is the mean energy of the middle 80% of its filled states, over all its element's atoms, and its marks are the means around their 10% and 90% points. Its count includes its share of the bonds, so a formally empty shell has one too.", "Energies are from the Fermi level, and states are counted down to −12 eV, or −17 for Ga 4s and Ga 4p. A shell may have gaps between its marks, so its centre is a mean and needn't be a level. Weight in a distant band can pull a mark far out, and the centre too.", "Densities of states are of both spins, and are converged to about 5%, except beside narrow peaks and in dips. Those at the Fermi level are averaged over about 0.1 eV, so beside a steep edge they take in its tail.", "The rest of the states lies in shells that aren't named, such as most elements' outer s, or in no orbital, as between the atoms. Most metals' empty p shells aren't projected on, so their neighbours' counts and shares take in part of that weight.", "The empty d shell of Ca is projected on for the shares, and not for the counts.", "The d shell of Ca is wide enough to take in part of the neighbours' states, so its weight at the Fermi level can be too high."], "structure": {"cell": {"a": 7.326}, "sites": [["Ca", "6b", 0, 0.5, 0.5], ["Ni", "8c", 0.1226, 0.1226, 0.1226], ["Ga", "8c", 0.3053, 0.3053, 0.3053]], "relaxed_in": "r²SCAN", "starting_structure": "a calculated one from the Materials Project"}, "values": {"filled_shells": {"Ni 3d": {"electrons_per_atom": 8.9, "centre_eV": -1.99, "lower_mark_eV": -3.3, "upper_mark_eV": -1.0}, "Ga 4s": {"electrons_per_atom": 1.5, "centre_eV": -6.5, "lower_mark_eV": -8.2, "upper_mark_eV": -2.7}, "Ga 4p": {"electrons_per_atom": 2.7, "centre_eV": -2.43, "lower_mark_eV": -4.9, "upper_mark_eV": -0.5}}, "states_at_the_fermi_level_per_eV_per_atom": 0.4, "mean_states_per_eV_per_atom_in_ranges_from_the_fermi_level": {"−1.5 to 0 eV": 0.78, "−0.3 to 0 eV": 0.41, "0 to 0.3 eV": 0.4, "0 to 1.5 eV": 0.43}, "shares_at_the_fermi_level_percent": {"Ga 4p": 34, "Ni 3d": 34, "Ca 3d": 18, "Ga 4s": 5, "the rest": 10}, "states_at_the_fermi_level_per_eV_per_atom_of_its_element": {"Ca 3d": 0.25, "Ni 3d": 0.37, "Ga 4s": 0.051, "Ga 4p": 0.37}}, "ground_state": {"method": "r²SCAN", "program": "our DFT code", "energy_above_hull_meV_per_atom": 0, "magnetic_order": "none"}, "notes_on_the_results": {"notes": ["Within 1.5 eV of the Fermi level the density of states, per eV and atom and averaged over about 0.1 eV, is highest (2.63) at the lower end of that range. Within 1.5 eV of the Fermi level it is lowest (0.20) at the upper end of that range."]}, "run_times": {"this_property": ["Our DFT code, r²SCAN single point with density of states, 2 runs (11 atoms, 7×7×7 k-mesh, 13×13×13 k-mesh for the density of states): 16 to 25 s each on 16 vCPUs.", "Of these, the runs added for the analysis of the shells used 4.3 vCPU-minutes.", "Of these, the runs added for the analysis of the Fermi level used 6.7 vCPU-minutes."]}}